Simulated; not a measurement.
{"formula": "Zr2PdGa", "space_group": "Amm2", "property": "relaxed structure and formation energy", "method": {"name": "r²SCAN", "program": "dft", "known_error": "On alloys and other crystals with few anions or none in our tests, it missed measured formation enthalpies by 0.05 eV per atom and volumes by 1.5% on average. Its competing phases and elements may have used any of our builds. Put on one zero, their energies agreed within 0.13 meV per atom in nine of ten, but about one magnetic run in fifty ended in another state."}, "notes": ["A learned potential took the relaxation's first steps, and DFT finished it. No distortion of lower symmetry was looked for, except any that an order of spins or orbitals brings, so the crystal may be unstable against one.", "The hull is built from a list of measured and predicted phases of these elements, in the same method. Most of those were relaxed by a learned potential and then loosely by DFT, which in a few left the potential's cell as it was.", "In our tests the cohesive energies of 22 transition metals missed by 0.4 eV per atom on average, and a compound carries its elements' errors in proportion.", "The states at the Fermi level are averaged over about 0.1 eV.", "A label such as Zr1 counts that element's sites, in the structure's order.", "The formation energy is relative to ω-Zr (lower in r²SCAN than its usual form), fcc Pd (ferromagnetic in r²SCAN, unlike the real metal; the moments lower that metal by about 10 meV per Pd atom) and α-Ga.", "Our list of phases has no other structure of this formula, so none was compared."], "caution": "Some of these results are doubtful; see the notes after them.", "structure": {"cell": {"a": 4.222, "b": 3.439, "c": 10.529}, "sites": [["Zr", "2a", 0, 0, 0], ["Zr", "2b", 0.5, 0, 0.3006], ["Pd", "2a", 0, 0, 0.7247], ["Ga", "2b", 0.5, 0, 0.5698]], "relaxed_in": "r²SCAN", "before_relaxation": {"source": "a calculated one from the Alexandria database", "space_group": "Amm2", "cell": {"a": 4.259, "b": 3.399, "c": 10.679}, "sites": [["Zr", "2a", 0, 0, 0], ["Zr", "2b", 0.5, 0, 0.3071], ["Pd", "2a", 0, 0, 0.7253], ["Ga", "2b", 0.5, 0, 0.5736]]}}, "values": {"formation_energy_eV_per_atom": -0.637, "energy_above_hull_meV_per_atom": 65, "cohesive_energy_eV_per_atom": 5.22, "band_gap_eV": 0.0, "states_at_fermi_level_per_eV_per_atom": 0.84, "unenhanced_sommerfeld_coefficient_mJ_per_K2_per_mol_of_atoms": 1.98, "density_g_per_cm3": 7.79, "volume_Å3_per_atom": 19.11, "magnetic_order": "ferromagnetic", "kind_of_order_is_decided_in_this_method": false, "net_moment_μB_per_formula_unit": 0.37, "dimensions_of_bonding": 3, "is_polar": true, "nearest_neighbours_Å": {"Pd–Ga": 2.67, "Zr–Ga": 2.82}, "neighbours": {"Zr1": "4 Ga at 2.82 Å, 3 Pd (1 at 2.90 and 2 at 2.92 Å) and 6 Zr at 3.44 Å", "Zr2": "3 Ga (1 at 2.83 and 2 at 2.98 Å), 4 Pd at 2.84 Å and 6 Zr at 3.44 Å", "Pd": "2 Ga at 2.67 Å and 7 Zr (4 at 2.84, 1 at 2.90 and 2 at 2.92 Å)", "Ga": "2 Pd at 2.67 Å and 7 Zr (4 at 2.82, 1 at 2.83 and 2 at 2.98 Å)"}, "shortest_distances_of_other_pairs_Å": {"Pd–Pd": 3.44, "Ga–Ga": 3.44}, "lowest_mixture_of_other_formulas": [{"formula": "ZrGa", "space_group": "I4_1/amd", "share_of_atoms": 0.5, "formation_energy_eV_per_atom": -0.724, "structure_is_from": "the Materials Project"}, {"formula": "ZrPd", "space_group": "Cmcm", "share_of_atoms": 0.5, "formation_energy_eV_per_atom": -0.68, "structure_is_from": "the Materials Project"}], "energy_above_that_mixture_meV_per_atom": 65}, "notes_on_the_results": {"notes": ["The magnetic order is undecided, since the lowest states are too close to rank with confidence. DFT often gives a metal weak moments that the real one lacks, so this one's may not be real."]}, "run_times": {"relaxation_and_ground_state": ["The learned potential PET-MAD, first guess at the structure, which DFT may not use (4 atoms): 19 s on 4 vCPUs (AMD EPYC).", "r²SCAN single point, 8 runs: from 8 s (4 atoms, 420 k-points, light settings) to 22 s (8 atoms, 210 k-points, spin-polarised, light settings) on 4 vCPUs (AMD EPYC), summing to 2.0 min.", "r²SCAN relaxation, 3 runs (4 atoms): from 22 s (480 k-points, spin-polarised, 5 steps) to 79 s (3,000 k-points, spin-polarised, 5 steps) on 16 vCPUs (AMD EPYC), summing to 2.2 min.", "r²SCAN single point with band energies (4 atoms, 3,000 k-points, bands at 446 k-points, spin-polarised): 41 s on 16 vCPUs (AMD EPYC).", "Together these used 55 vCPU-minutes."]}}